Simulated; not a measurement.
{"step": "IrCl3* + H* → IrCl2* + HCl*", "covered_by": "H*, 20 in the cell, or 12.7 a nm²", "face": "IrSi(011)", "about": "Part of a network of reactions for the thermal atomic layer deposition of IrSi on itself. The slab was cut from the crystal at rev-vdW-DF2's lattice (a = 5.556, b = 3.295, c = 6.265 Å), and is 7.4 Å thick, with its lowest 50% of atoms held and Si outermost. In rev-vdW-DF2 it had the lowest surface energy, by only 1 to 3%, of 38 endings of 9 low-index faces that aren't polar, each in its smallest cell, at chemical potentials midway between those of the film's equilibria with its two neighbouring solids. In rev-vdW-DF2's tests of this slab with Cl, CO and an adatom, a finer k-mesh than the energies' moved an energy of adsorption by up to 0.03 eV (1.6%), and more held layers by 0.07 eV (4.1%), where the percentages are of those energies' mean size.", "method": "Plane-wave PAW DFT in our DFT code. rev-vdW-DF2 made the structures and vibrations, from starts that learned potentials proposed, and r²SCAN+rVV10, optB88-vdW and RPBE are single points on those structures. optB88-vdW is close kin to rev-vdW-DF2, so their agreement shows little. RPBE has no dispersion, so it binds large fragments too weakly, to the slab and to each other. A star marks what is adsorbed. Energies are electronic, with no zero-point energy unless they say so. PET-MAD ran with D3 dispersion. The slab is Ir48Si48, with its lowest 48 atoms held, in a cell of 1.57 nm² by 25 Å, with a dipole correction. Its k-mesh is 2×2 shifted for structures and 2×2 shifted for energies, which are extrapolated from a Gaussian smearing of 0.2 eV. Each energy had a search for lower electronic states. rev-vdW-DF2's also tested for a magnet, and the other methods have spin only where it found one. In a bond or a structure the slab's atoms are marked (s) and the layer's (l), and z is from the slab's highest atom under the layer alone. Atoms count as bonded within 1.22 times the sum of their covalent radii plus 0.1 Å, and hollows of different stacking aren't told apart. Wavenumbers are with the slab held still, so by the reduced mass the stretch of a bond to one of its atoms is too low, by up to about half where that atom is much the lighter. The layer is held still too, so the stretch of a heavy atom's bond to one of its light atoms can be several times too low. The layer's copies are spectators, and whatever the equation names is added to them. Every structure has that same count, which stay whole on the slab but are arranged anew, and its energy is taken against the layer alone, as its own search arranged it, which needn't be the lowest way. What is added can squeeze the spectators into the rest of a small cell, which can cost more than on a wide face at this coverage. Only a metal atom that is added, bare or in a complex, may bond to spectators, and not if one of its ligands is their like. Any other bond to one counts as another species, and so as another step. Whether such a layer would form, or last at a process's temperature, isn't tested here. Each reactant and product is at its lowest found, in a cell of its own with the whole layer. But IrCl3* was sought by landing the free molecule, so a lower form may lie behind a barrier. A path may pass through such a form, and the values still count from the given one.", "the_layer_alone_in_rev-vdW-DF2": {"copies_by_their_bonds": {"H to 1 Ir": 12, "H to 1 Si": 8}}, "search": "The learned potential PET-MAD began 18 scans and 40 guesses with the bonds half made, tried tops in 160 further arrangements of the spectators, and refined the lowest. A further search put DFT's top on the clean face among the spectators. DFT tried only the lowest few paths, and a lower one may exist. Moves between sites, of the spectators too, are taken to be faster than the step.", "known_errors": ["Against 15 barriers of small molecules on Ru, Rh, Ir and NiAl, derived from measurements (three are those of functionals that match molecular beams, one of them RPBE), the mean absolute error was 0.41 eV (46% of the mean size) in rev-vdW-DF2, 0.50 (55%) in r²SCAN+rVV10, 0.35 (39%) in optB88-vdW and 0.16 (18%) in RPBE. On average rev-vdW-DF2 put the 7 from the gas 0.56 eV (77%) too low, the 5 splittings on the surface 0.29 eV (31%) too low and the 3 recombinations 0.28 eV (22%) too high. In rev-vdW-DF2, 29 differences between them of over 0.2 eV (0.87 on average) were 58% off, and 86% had the right sign. So rev-vdW-DF2 missed our pass mark (0.2 eV and 25%, with differences under 50% off and 85% right in sign). RPBE met it. Trends between faces are barely tested. No measured case had a halogen, a precursor or a large ligand, or was on Mo or a silicide.", "In all 26 whole reactions that were checked against tabulated enthalpies (of metal halides, carbonyls and RuO₄), all four methods put the way from the gaseous precursor to the film too far uphill, by a mean 1.6 to 1.9 eV a molecule (47% to 57% of the mean size). Their spread doesn't show this error, and how it's shared among the steps is unknown.", "That check is of clean faces. Among spectators only two values were checked, water's binding among O on Ru and CO's barrier to burning among O on Rh (with 0.44 of a layer, against the measured 0.5), and the mean absolute error was 0.18 eV (20% of the mean size) in rev-vdW-DF2, 0.33 (37%) in r²SCAN+rVV10, 0.18 (21%) in optB88-vdW and 0.27 (30%) in RPBE. These are too few for a pass.", "A lower arrangement may exist. A fragment that is no step's reactant has seldom had such a start.", "Of 161 random states and tops on covered faces, a search twice as long from another seed found one lower by over 0.1 eV for 29 (18%), by 1.12 eV at most, and only a higher one for 25. It found one for 1 of the 2 that had none.", "In 14 random cases with no spin in the narrower cells, VASP's r²SCAN+rVV10 gave the saddles' heights over their two ends within 0.008 eV of this program's on average (1.0% of their mean size), and 0.04 eV at worst."], "outcome": "The top is a saddle that was converged on DFT's forces, with a negative curvature along its mode. DFT relaxations from its two sides gave the structures before and after it. Those could stop at 0.05 eV/Å, so either may be a shelf and no true minimum.", "top_above_the_reactants_eV": {"covered": {"rev-vdW-DF2": 1.08, "r²SCAN+rVV10": 1.28, "optB88-vdW": 1.13, "RPBE": 0.91, "range": "0.37 eV, 34% of their mean size (0.20 eV without RPBE)"}, "clean": {"rev-vdW-DF2": 1.06, "r²SCAN+rVV10": 1.25, "optB88-vdW": 1.06, "RPBE": 0.89}}, "rates": {"about": "By transition-state theory, at kT/h over the highest in free energy of the top and the two sides, with no tunnelling, diffusion or count of equivalent paths. Where two fragments meet, a constant is per site, and is to be multiplied by both coverages. The adsorbate's atoms vibrate harmonically on a rigid slab, with imaginary modes and those under 50 cm⁻¹ raised to that, which understates the entropy of what is loosely bound. They leave out the layer's own vibrations and the entropy of its arrangements. The products apart have no energy here, so no rise to them is counted.", "°C": [200, 300, 400], "forward": {"rev-vdW-DF2_zero_point_change_to_the_top_eV": -0.12, "rev-vdW-DF2_prefactor_over_the_top_at_300_°C_per_s": "5.1e+13", "log10_rate_constant_per_s": {"rev-vdW-DF2": [3.4, 5.3, 6.6], "r²SCAN+rVV10": [1.2, 3.5, 5.0], "optB88-vdW": [2.8, 4.7, 6.1], "RPBE": [5.2, 6.7, 7.8], "range": [4.0, 3.2, 2.8], "range_without_RPBE": [2.2, 1.8, 1.6]}}}, "in_rev-vdW-DF2": {"apart": {"IrCl3*": "Ir to 1 Ir and 1 Si; Cl to 1 Si; Ir to a spectator's H", "H*": "H to 1 Ir"}, "along_the_path": {"before": {"eV_against_the_top_on_the_structures_mesh": -0.92, "parting_Ir1–Cl4_Å": 2.79, "forming_Cl4–H5_Å": 2.58, "bonded": "Ir to 2 Ir and 2 Si; Cl to 1 Si; H to 1 Ir; Ir to a spectator's H"}, "top": {"eV_against_the_top_on_the_structures_mesh": 0.0, "parting_Ir1–Cl4_Å": 3.4, "forming_Cl4–H5_Å": 1.5, "bonded": "Ir to 2 Ir and 2 Si; Ir to a spectator's H"}, "after": {"eV_against_the_top_on_the_structures_mesh": -0.14, "parting_Ir1–Cl4_Å": 4.97, "forming_Cl4–H5_Å": 1.32, "bonded": "Ir to 2 Ir and 2 Si; Ir to a spectator's H"}}, "at_the_top": {"bonds_to_the_slab_Å": {"Ir1–Si(s)": [2.29, 2.38], "Ir1–Ir(s)": [2.8, 2.88]}, "own_bonds_Å": {"Ir1–Cl2": 2.31, "Ir1–Cl3": 2.31, "Cl4–H5": 1.5}, "bader_charge_e": -1.24, "bader_charges_e": {"Ir1": -0.22, "Cl2": -0.43, "Cl3": -0.41, "Cl4": -0.4, "H5": 0.23}, "work_function_eV": {"the_layer_alone": 5.0, "with_it": 5.95}, "wavenumbers_cm-1": "367i 40 52 60 64 95 122 130 148 175 309 340 372 660 855", "to_the_nearest_spectators_Å": ["Ir1–H(l) 1.71", "Cl2–H(l) 2.65", "Cl4–H(l) 3.12"], "structure_Å": "Ir1 0.00 0.00 1.35; Cl2 1.81 -0.76 2.56; Cl3 -1.35 -0.30 3.20; Cl4 0.42 3.24 2.28; H5 0.67 3.85 0.94; Ir(s) 1.24 -0.35 -1.22; Ir(s) -1.39 0.60 -1.01; Si(s) 0.70 1.75 -0.09; Si(s) -0.64 -1.57 -0.19; H(l) -1.46 0.76 0.87; H(l) 3.15 -1.91 0.59; H(l) -1.39 5.16 0.61"}}, "doubts": ["Some of these results are doubtful; see the notes after them."], "notes_on_the_results": {"doubts": ["On PET-MAD 16 of 56 starts of IrCl3* broke up, so it may split where it reaches the slab, as most of those starts put it in a ready hole in the layer. Its state is only the lowest that stayed whole.", "IrCl3* on the clean face is 0.27 eV higher in rev-vdW-DF2 in the lowest pose found with no bond past the usual limit.", "In rev-vdW-DF2 2 of 6 starts of IrCl3* on the clean face didn't stay as they were. The lowest of those became IrCl* + 2 Cl*, 1.14 eV below the given state, which may be short-lived.", "On PET-MAD 63 of 112 starts of IrCl3* on the clean face broke up, so it may split as it lands. Its state is only the lowest that stayed whole."]}, "run_times": ["a search for a fragment's layers with the learned potential PET-MAD (133 atoms): 2,887 s on 16 vCPUs (AMD EPYC).", "anneals by molecular dynamics, and relaxations with a learned potential, and not DFT (116 atoms): 111 s on one shared H100.", "relaxations with a learned potential, and not DFT (116 atoms): 1 s on one shared H100.", "rev-vdW-DF2 relaxation of a slab in our DFT code, 5 runs (116 atoms): 100 to 168 s each on 16 vCPUs (AMD EPYC, Intel Xeon).", "rev-vdW-DF2 single point on a slab in our DFT code, with a search for lower electronic states, 4 runs (116 to 121 atoms): 48 to 945 s each on 16 vCPUs (AMD EPYC, Intel Xeon).", "a search for a fragment's poses with the learned potential PET-MAD (100 atoms): 922 s on 16 vCPUs (AMD EPYC).", "a search for a step's saddles with the learned potential PET-MAD, 3 runs (101 to 121 atoms): 607 to 3,965 s each on 16 vCPUs (AMD EPYC, Intel Xeon).", "a search for a fragment's poses among spectators with the learned potential PET-MAD (120 atoms): 796 s on 16 vCPUs (AMD EPYC).", "rev-vdW-DF2 search for a saddle and its ends in our DFT code, with the learned potential PET-MAD choosing the steps (121 atoms): 663 s on 16 vCPUs (AMD EPYC).", "r²SCAN+rVV10 single point on a slab in our DFT code, with a search for lower electronic states, 2 runs (116 to 121 atoms): 288 to 289 s each on 16 vCPUs (Intel Xeon).", "optB88-vdW single point on a slab in our DFT code, with a search for lower electronic states, 2 runs (116 to 121 atoms): 43 to 125 s each on 16 vCPUs (AMD EPYC, Intel Xeon).", "RPBE single point on a slab in our DFT code, with a search for lower electronic states, 2 runs (116 to 121 atoms): 40 s each on 16 vCPUs (AMD EPYC).", "rev-vdW-DF2 force constants of an adsorbate by finite differences in our DFT code (121 atoms): 777 s on 16 vCPUs (Intel Xeon)."]}